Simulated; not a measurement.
{"formula": "AsSeS", "space_group": "P2_1", "property": "spin–orbit splittings at the band edges", "method": {"name": "r²SCAN with spin–orbit coupling", "program": "dft", "known_error": "In our tests on 11 semiconductors with no atom heavier than tellurium, r²SCAN's split-off energies were typically 5% under the measured ones (in Carrier and Wei, arXiv:cond-mat/0403409), while its gaps are usually too narrow, and its spin splittings have had only one test against measurement (Sakano et al., arXiv:1205.3005)."}, "notes": ["The bands, and so the gap, were made self-consistent with spin–orbit coupling, with no atom moved.", "Coordinates of k are in the reciprocal axes of the conventional cell.", "The remaining notes are on the crystal's structure and ground state.", "The gap in r²SCAN+rVV10 is typically 20 to 30% too narrow, by our tests."], "caution": "The crystal's structure or ground state is in some doubt; see the notes after the results.", "values": {"r²SCAN_gap_without_the_coupling_eV": 1.39, "r²SCAN_gap_with_the_coupling_eV": 1.34, "valence_top_at": "near k = (0, 0.37, 0)", "conduction_bottom_at": "near k = (0.4, 0.25, 0.35)", "valence_spin_splitting_meV": 69, "valence_spin_splitting_coefficient_α_eV_Å": 0.49, "conduction_spin_splitting_meV": 32}, "structure": {"cell": {"a": 6.556, "b": 7.584, "c": 6.626, "beta": 103.28}, "sites": [["As", "2a", 0.2211, 0, 0.3052], ["As", "2a", 0.2375, 0.5078, 0.1132], ["Se", "2a", 0.1043, 0.4035, 0.6061], ["Se", "2a", 0.3041, 0.6287, 0.7955], ["S", "2a", 0.1144, 0.0592, 0.9633], ["S", "2a", 0.3796, 0.7331, 0.324]], "relaxed_in": "r²SCAN+rVV10", "starting_structure": "a calculated one from the Alexandria database"}, "ground_state": {"method": "r²SCAN+rVV10", "program": "dft", "energy_above_hull_meV_per_atom": 82, "magnetic_order": "none"}, "notes_on_the_results": {"notes": ["Without the coupling, neither edge is a threefold level that lies clear of the other bands, so no split-off energy is given.", "Spins at the valence edge: the band's two branches lie 69 meV apart. The edge lies 0.104 Å⁻¹ from the zone-boundary point k = (0, 0.5, 0), where time reversal makes them meet, and 28 meV higher than the band there. Near that point they part by 2αk, with a linear coefficient α of 0.49 eV Å along [0 1 0] and next to nothing across it. The spins keep mostly to one axis, along [0 1 0]. Their component along it makes up 100% of their squared length, with each direction of k weighted by its splitting squared. By the same measure, Rashba's pattern makes up 0%.", "Spins at the conduction edge: the band's two branches lie 32 meV apart. The edge is a valley away from the k-points at which time reversal makes them meet, so it has no linear coefficient. Of such points the band comes nearest to the edge at the zone-boundary point k = (0.5, 0, −0.5), 11 meV higher, near which its branches part by 2αk, with α of 0.10 eV Å along [1 0 −2] and next to nothing across it.", "The remaining notes are on the crystal's structure and ground state.", "The crystal's relaxation moved far from the starting structure."]}, "run_times": {"this_property": ["r²SCAN single point, 2 runs (12 atoms): 13 s (36 k-points) and 33 s (126 k-points) on 4 vCPUs (AMD EPYC).", "r²SCAN single point with band energies (12 atoms, 36 k-points, bands at 77 k-points): 13 s on 16 vCPUs (AMD EPYC).", "r²SCAN single point with band energies, 2 runs (12 atoms, 36 k-points): 19 s (bands at 38 k-points) and 21 s (bands at 39 k-points) on 4 vCPUs (AMD EPYC).", "r²SCAN+SOC single point with band energies (12 atoms, 36 k-points, with a search for the band edges over many further k-points): 55 s on 16 vCPUs (AMD EPYC).", "Together these used 24 vCPU-minutes."]}}